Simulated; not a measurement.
{"formula": "RbLiUBr5", "space_group": "C2/c", "property": "band gap", "method": {"name": "HSE06, without phonons or spin–orbit coupling", "program": "dft", "known_error": "We have no test on such magnets, and in our tests on four magnetic dioxides of actinides HSE06 missed the measured gap by 0.3 eV on average."}, "notes": ["The least direct gap is taken within one spin.", "Spin–orbit coupling, which is left out, splits a partly filled f shell, and may change this gap markedly.", "Coordinates of k are in the reciprocal axes of the conventional cell.", "The remaining notes are on the crystal's structure and ground state.", "The ground state's moments on uranium are the spins alone, without the orbital moments that spin–orbit coupling brings. The real moments on uranium, and their order, may be quite different, or they may vanish.", "r²SCAN+U can choose the wrong magnetic order, or give one to a crystal that really has none."], "caution": "The crystal's structure or ground state is in some doubt; see the notes after the results.", "values": {"band_gap_eV": 3.01, "gap_type": "indirect, but nearly direct", "valence_top_at": "zone-boundary point k = (0, 1, 0)", "conduction_bottom_at": "Γ", "least_direct_gap_eV": 3.04, "least_direct_gap_at": "Γ", "band_gap_with_spin_orbit_eV": null, "sizes_of_the_largest_moments_within_atomic_spheres_μB": {"U": 2.79}}, "structure": {"cell": {"a": 9.456, "b": 12.898, "c": 10.715, "beta": 112.47}, "sites": [["Rb", "4e", 0, 0.3568, 0.25], ["Li", "4e", 0, 0.69, 0.25], ["U", "4a", 0, 0, 0], ["Br", "4e", 0, 0.0914, 0.25], ["Br", "8f", 0.1178, 0.2016, 0.6181], ["Br", "8f", 0.1863, 0.4289, 0.9339]], "relaxed_in": "r²SCAN+U (U = 1 eV on uranium)", "starting_structure": "a calculated one from the Alexandria database"}, "ground_state": {"method": "r²SCAN+U", "program": "dft", "energy_above_hull_meV_per_atom": 41, "band_gap_eV": 2.39, "band_gap_with_spin_orbit_eV": 2.13, "magnetic_order": "ferromagnetic", "kind_of_order_is_decided_in_this_method": false}, "notes_on_the_results": {"notes": ["Both edges belong to the majority spin.", "HSE06 with spin–orbit coupling isn't set up here for magnets. The change that the coupling makes in r²SCAN+U would leave a gap of 2.75 eV, but what it does to this partly filled shell there needn't hold in HSE06.", "The remaining notes are on the crystal's structure and ground state.", "The magnetic order is undecided, since the lowest states are too close to rank with confidence."]}, "run_times": {"this_property": ["HSE06 single point with band energies, 2 runs (16 atoms, 18 k-points, bands at 5 k-points, spin-polarised): 6.5 to 6.8 min each on 32 vCPUs (Intel Xeon).", "PBEsol+U single point, 2 runs (16 atoms, 9 k-points, spin-polarised): 15 s to 4.1 min each on 4 vCPUs (Intel Xeon).", "PBEsol+U search for the lowest filling of the orbitals (16 atoms, 9 k-points, spin-polarised, light settings): 2.8 min on 4 vCPUs (Intel Xeon).", "Together these used 7.6 vCPU-hours."]}}